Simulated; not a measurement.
{"property": "capture of carriers at a defect's level", "host": "β-Ga₂O₃", "formula": "Ga2O3", "space_group": "C2/m", "defect": "F on a site of O next to an interstitial O", "symbol": "F_O–O_i", "level": "(+1/0)", "lies_on": "site 1 of O's 3 kinds (3 Ga at a mean 1.91 Å in the crystal)", "method": "Every value is calculated by DFT, and not measured, in our plane-wave PAW DFT code. Each is under its method's name: the screened hybrid HSE06; DD-r²SCAN, which is r²SCAN with a share of 1/ε∞ = 0.265 of unscreened exact exchange; the middle-range hybrid HISS; or plain r²SCAN, whose gap is too narrow. The cell has 170 sites, on r²SCAN's lattice, with one mean-value k-point and smooth cutoffs centred on 510 eV (HSE06 and HISS) and 570 eV (DD-r²SCAN and r²SCAN). Each charge's start came from a search of many sites, shapes and spins in r²SCAN and HSE06, on an earlier build. HSE06 relaxed those starts. To find two states that a downhill path joins, one charge's structure is then given the other charge and relaxed. Each method relaxed both states at those spins, and followed each along the line through the minima, with closed shells kept unpolarised. Lower electronic states were searched for at both minima's structures, and not at the other points. The points take a looser SCF tolerance than the default, which moved a test's energy by under 0.2 meV. Where the carrier leaves its orbital on the defect, the difference of the two curves is extended as a straight line. Levels have Kumagai and Oba's correction (Phys. Rev. B 89, 195205), and count from that method's own band edges. The ions beyond the cell are added, as a second vibration that a point charge displaces, to the relaxation energies, Huang–Rhys factors, light, barriers and cross-sections. Cross-sections follow Alkauskas, Yan and Van de Walle (Phys. Rev. B 90, 075202), on each method's anharmonic curves. All take HSE06's electron–phonon coupling with the bands within 26 meV of the edge, uncorrected for the cell's charge, and a point charge's Sommerfeld factor at HSE06's harmonic mean mass. That analysis is by our own code. There is no spin–orbit coupling, dispersion term, vibrational entropy or narrowing of the gap by vibrations.", "lab_check": {"result": "This kind missed most of the marks that were set before it was compared with measurements. Only its levels passed. The figures are HSE06's, mostly for Si, Ge and GaN, and no gate oxide or silicon nitride was checked.", "levels": "Passed in HSE06 and DD-r²SCAN, and missed in the other two. 55 of 57 were found, and missed by 0.13 eV on average (10% of the gap), and by up to 0.67. DD-r²SCAN's missed by 0.13, HISS's by 0.18 and r²SCAN's by 0.28. Differences within a host missed by 0.14 eV, which is 90% of their mean size, though those over 0.2 eV had the right sign in 93% of pairs. The only three in oxides (Ga₂O₃ and ZnO) were all about 0.4 eV too shallow (34 to 71% of their depth). HSE06's gaps of GaN and AlN are 8% too narrow, and the other hybrids' 5 to 16% too wide. Oxides' gaps may be further off.", "relaxation_energies": "Missed. 20 were too large by 0.17 eV on average (53% of the measured mean), as an offset and not a factor, and the other hybrids' were larger still. In GaN about 0.07 eV of that comes from how the measured ones are defined. Changes within a host were good to 28%, and those over 0.1 eV had the right sign in 96% of pairs. Ten phonon energies were 37% too low, largely as they leave out the ions beyond the cell.", "light": "Missed. All 16 energies were too low, by 0.45 eV on average (17%; DD-r²SCAN's missed by 12% and HISS's by 11%) and by up to 1.3 in ZnO, though changes over 0.2 eV within a host all had the right sign. Ten widths in GaN were within 11% on average, but their order was unreliable.", "cross_sections": "Missed badly. 30 of 44 got a value. The 16 that release under three times their relaxation energy were off by a median factor of 10, and by up to 10⁵. The other 14 were off by a median factor of about 6,000, and by up to 10¹⁰ or more, nearly all too low, as were all 7 at attractive centres.", "barriers": "Missed. The cross-sections' own had a value for only 11, which missed by 0.02 eV on average, or as much as their size. Of the 16 classical barriers on the curves, 8 were under 0.1 eV, and the rest were 0.12 to 2.3 eV. So a high barrier or a small cross-section here doesn't show that the real capture is slow."}, "known_error": "A random sample, of 69 levels of 25 defects, was repeated in HSE06 in a cell about twice as large, at one k-point. In gaps over 2 eV the levels moved by 0.3% of the gap on average, the relaxation energies by 1.5% of their mean and the barriers by 5% of theirs. In narrower gaps those were 1.3%, 7% and 27%, the last mostly in a few cases. Cross-sections typically moved under twofold, but at worst by over 10⁵ (in Ge). By the later, fuller set of those repeats, about one in nine distances between the minima, and one in seven Huang–Rhys factors, moved by 10% or more. Searching 26 crossings in all coordinates changed their barriers by about 20% of their mean, and lowered 5 by over 0.1 eV. In a small cell, VASP's HSE06 repeated 172 sums of the two relaxation energies to 0.3% of their mean in the wider gaps, and to 0.5% in the narrower. In one more it ended in another electronic state, and was 55% higher. A barrier that rests on an extended curve is rough. Searching 61 defects again, with three times the random moves, found a lower state at 7 of their 183 stable charges (4%).", "definitions": "Q is the mass-weighted distance along the straight line from the higher charge's minimum (x = 0) to the lower's (x = 1). A charge's relaxation energy is its energy at the other's structure above its own minimum. Its phonon energy is from the cell's curvature along Q about that minimum, and its Huang–Rhys factor counts the phonons in its relaxation. A barrier on the curves is the least classical energy at which the two states meet, with the carrier at its band's edge. Tunnelling or a crossing off the line can make a real activation energy far lower, and a repulsive centre's field adds to it. Marcus's is (released − λ)²/4λ, for the mean relaxation energy λ, where the two are within twofold. A capture is inverted if it releases more than the final charge's relaxation energy. Light's energies are vertical ones, between the level and that band's edge. They're given where they lie in the gap and both charges keep the carrier on the defect, and don't show that it glows. A width is at half height, for a Gaussian. It takes one vibration along the line for all those in the cell, and so is narrower than they would give wherever soft and stiff ones both take part. A cross-section is for direct capture by many phonons alone, into one final structure, and is the coefficient over √(3kT/m), with the density-of-states mass. It leaves out capture through excited or hydrogen-like states, other vibrations, Auger capture and light, so a real one can be far larger. The carrier is taken to be in its band, though many oxides trap holes by themselves. A host's atom between the sites, with an empty site beside it, has sometimes just swung aside by about 1 Å, with its bonds whole. A small v is a vacancy.", "notes_with_values_in_HSE06_unless_they_name_another_method": ["In this host HSE06 traps a hole with no defect, about 0.24 eV from its band's edge. So a defect binds one only by as much as its level is deeper than that.", "Some of these results are doubtful; see the notes after them."], "band_gap_eV": {"HSE06": 4.21, "DD-r²SCAN": 5.54, "HISS": 5.39, "r²SCAN": 3.02}, "level_above_valence_band_eV": {"HSE06": 1.01, "DD-r²SCAN": 1.45, "HISS": 1.57, "r²SCAN": 0.11}, "distance_between_the_minima_u½Å": {"HSE06": 3.49, "DD-r²SCAN": 3.51, "HISS": 3.49, "r²SCAN": 5.37}, "longest_move_of_an_atom_Å": {"HSE06": 0.5, "DD-r²SCAN": 0.53, "HISS": 0.51, "r²SCAN": 1.05}, "part_of_each_relaxation_energy_from_ions_beyond_the_cell_eV": 0.3, "states": [{"charge": 1, "net_spin_μB": 0, "structure_in_HSE06": "One F lies between the sites, with 1 O at 1.41 Å.", "relaxation_is_a_rough_one_from_an_extended_curve_in": "r²SCAN", "relaxation_energy_eV": {"HSE06": 2.18, "DD-r²SCAN": 2.58, "HISS": 3.0, "r²SCAN": 1.12}, "phonon_energy_meV": {"HSE06": 60, "DD-r²SCAN": 63, "HISS": 68, "r²SCAN": 23}, "Huang_Rhys_factor": {"HSE06": 35.0, "DD-r²SCAN": 40.0, "HISS": 44.0, "r²SCAN": 40.0}}, {"charge": 0, "net_spin_μB": 1, "structure_in_HSE06": "One F lies between the sites, with 5 O at 1.92 to 2.45 Å and 2 Ga at 2.04 Å.", "relaxation_is_a_rough_one_from_an_extended_curve_in": "HSE06, DD-r²SCAN and HISS", "relaxation_energy_eV": {"HSE06": 4.32, "DD-r²SCAN": 4.6, "HISS": 4.82, "r²SCAN": 1.42}, "phonon_energy_meV": {"HSE06": 46, "DD-r²SCAN": 48, "HISS": 48, "r²SCAN": 38}, "Huang_Rhys_factor": {"HSE06": 92.0, "DD-r²SCAN": 94.0, "HISS": 98.0, "r²SCAN": 33.0}}], "electron_capture": {"reaction": "F_O–O_i(+1) + e⁻ → F_O–O_i(0)", "centre": "attractive", "energy_released_eV": {"HSE06": 3.19, "DD-r²SCAN": 4.09, "HISS": 3.82, "r²SCAN": 2.91}, "barrier_rests_on_an_extended_curve_in": "HSE06, DD-r²SCAN and HISS", "barrier_on_the_curves_eV": {"HSE06": 0.07, "DD-r²SCAN": 0.01, "HISS": 0.05, "r²SCAN": "not found, as the level stops moving"}, "Marcus's_barrier_eV": {"HSE06": 0.0, "DD-r²SCAN": 0.02, "HISS": 0.0, "r²SCAN": 0.53}, "emitted_light_eV": {"r²SCAN": 1.49}, "its_width_at_0_K_eV": {"r²SCAN": 0.37}, "no_cross_section": "No usable electron–phonon coupling was obtained."}, "hole_capture": {"reaction": "F_O–O_i(0) + h⁺ → F_O–O_i(+1)", "centre": "neutral", "energy_released_eV": {"HSE06": 1.01, "DD-r²SCAN": 1.45, "HISS": 1.57, "r²SCAN": 0.11}, "barrier_rests_on_an_extended_curve_in": "r²SCAN", "Marcus's_barrier_eV": {"HSE06": 0.39, "DD-r²SCAN": 0.32, "HISS": 0.35, "r²SCAN": 0.27}, "absorbed_light_that_frees_the_carrier_eV": {"r²SCAN": 1.53}, "no_cross_section": "No usable electron–phonon coupling was obtained."}, "agreement_between_methods": {"the_level_lies": {"in the gap's lower half": "HSE06, DD-r²SCAN, HISS and r²SCAN"}, "the_lower_barrier_on_the_curves_is": {"the electron's": "HSE06, DD-r²SCAN and HISS"}, "the_electron's_capture_is": {"not inverted": "HSE06, DD-r²SCAN and HISS", "inverted": "r²SCAN"}, "the_hole's_capture_is": {"not inverted": "HSE06, DD-r²SCAN, HISS and r²SCAN"}, "range_of_λ_among_the_hybrids_as_percent_of_its_mean": 18}, "atoms_in_HSE06": {"orbital_that_takes_the_carrier": "By Löwdin's projections at x = 0.4 and one k-point, which can make like atoms differ, it has 54% on O1 (mostly p) and 32% on F1 (mostly p), and 1% on the half of the atoms that is furthest from the defect.", "bonds_and_near_distances_that_change_most_Å_from_+1_to_0": ["O1–F1 1.406 → 1.923", "Ga1–F1 2.492 → 2.041", "Ga2–F1 2.492 → 2.042", "Ga3–O1 2.061 → 1.917", "Ga4–O1 2.157 → 2.048", "O1–Ga5 2.159 → 2.052"], "columns": "atom | place at x = 0, in Å from the defect's middle | move to x = 1, in Å | moments at x = 0 and 1, in μB | Bader charges likewise", "nearest_atoms": ["F1 | 0.00 0.00 0.00 | -0.39 0.00 -0.30 | 0.00 0.21 | -0.28 -0.69", "O1 | 1.39 0.00 -0.19 | 0.14 0.00 -0.07 | 0.00 0.69 | -0.53 -0.84", "O2 | -1.45 -1.55 1.00 | -0.01 -0.05 0.05 | 0.00 0.00 | -1.33 -1.33", "O3 | -1.45 1.56 0.99 | -0.01 0.04 0.05 | 0.00 0.00 | -1.33 -1.33", "Ga1 | -1.78 -1.54 -0.81 | 0.07 0.06 0.03 | 0.00 0.00 | 1.99 2.02", "Ga2 | -1.78 1.54 -0.82 | 0.07 -0.06 0.03 | 0.00 0.00 | 1.99 2.02", "Ga3 | 1.76 0.00 1.83 | -0.10 0.00 -0.18 | 0.00 0.01 | 1.98 1.98", "Ga4 | 1.55 -1.64 -1.58 | -0.03 0.04 0.04 | 0.00 0.00 | 2.04 2.05", "Ga5 | 1.55 1.64 -1.59 | -0.03 -0.04 0.04 | 0.00 0.00 | 2.04 2.05"]}, "curves_in_HSE06": {"columns": "x | Q in u½Å | the cell's energy in eV above its own minimum, of F_O–O_i(+1) | of F_O–O_i(0). Brackets mark a point that the curve leaves out, as one charge's electrons are changing their state there or before it, and a dash one that wasn't obtained.", "points": ["-0.58 | -2.02 | 2.637 | (6.202)", "-0.45 | -1.56 | 1.434 | (5.002)", "-0.31 | -1.09 | 0.630 | (4.201)", "-0.19 | -0.65 | 0.204 | (3.774)", "0.00 | 0.00 | 0.000 | (3.547)", "0.20 | 0.70 | 0.177 | 2.448", "0.40 | 1.40 | 0.598 | 1.265", "0.60 | 2.09 | 1.106 | 0.521", "0.80 | 2.79 | 1.559 | 0.123", "1.00 | 3.49 | 1.886 | 0.000", "1.21 | 4.23 | (2.133) | 0.130", "1.45 | 5.07 | (2.438) | 0.604", "1.69 | 5.89 | (2.948) | 1.409", "1.93 | 6.73 | – | 2.594"]}, "host_crystal": {"primitive_cell_Å": ["0.0000 3.0398 0.0000", "-1.3888 0.0000 5.6410", "6.1283 -1.5199 0.0022"], "supercell_matrix": [[-2, -2, -1], [-4, 1, 0], [1, -1, -2]], "nearest_image_Å": 12.6, "means_over_directions_in_r²SCAN": {"optical_permittivity": 3.78, "static_permittivity": 11.0, "mean_longitudinal_optical_phonon_meV": 80}, "masses_of_one_band_and_valley_in_HSE06": {"electron": {"density_of_states": 0.27, "harmonic_mean": 0.27}, "hole": {"density_of_states": 3.7, "harmonic_mean": 3.6}}}, "notes_on_the_results": {"notes_with_values_in_HSE06_unless_they_name_another_method": ["This F_O–O_i(+1) lies 1.48 eV above the lowest that was found at that charge, and so is metastable. The level between the two charges' lowest states is at 2.49 eV from the valence band's edge.", "In F_O–O_i(+1), F has left its site.", "At the other charge's structure F_O–O_i(+1) has a lower electronic state than the one whose values are given: by 0.78 eV in HSE06 (net spin 2 μB), 1.11 eV in DD-r²SCAN (net spin 2 μB) and 1.14 eV in HISS (net spin 2 μB).", "In F_O–O_i(0), F has left its site.", "F_O–O_i(0) is never the lowest charge if another defect of the same atoms counts at -1 (a negative U), by at least 0.52 eV: +1 and -1 are equal at 1.97 eV from the valence band's edge.", "In r²SCAN an atom ended over 0.25 Å from its start, so the values are for another structure than HSE06's.", "In r²SCAN the level stops moving along the line before it reaches the conduction band. An excited state, which an extended curve may follow, or other motions could still take it there, so this doesn't show that electrons are captured slowly.", "In r²SCAN an atom moves by over 0.6 Å, so one straight vibration describes the change only roughly."]}, "run_times": ["HSE06 relaxation and search for lower electronic states in our DFT code, 4 runs (171 atoms): 23 to 32 s each on one H100.", "HSE06 in our DFT code: both charges' relaxations, the points of both curves, and the searches for lower electronic states (171 atoms): 241 s on one H100.", "HSE06 relaxation of the perfect supercell, and band edges in the primitive cell, in our DFT code (170 atoms): 19 s on one H200.", "DD-r²SCAN in our DFT code: both charges' relaxations, the points of both curves, and the searches for lower electronic states (171 atoms): 385 s on one H100.", "DD-r²SCAN relaxation of the perfect supercell, and band edges in the primitive cell, in our DFT code (170 atoms): 23 s on one H200.", "HISS in our DFT code: both charges' relaxations, the points of both curves, and the searches for lower electronic states (171 atoms): 313 s on one H100.", "HISS relaxation of the perfect supercell, and band edges in the primitive cell, in our DFT code (170 atoms): 51 s on one H200.", "r²SCAN in our DFT code: both charges' relaxations, the points of both curves, and the searches for lower electronic states (171 atoms): 2,498 s on 32 vCPUs (AMD EPYC 9755).", "r²SCAN relaxation of the perfect supercell, and band edges in the primitive cell, in our DFT code (170 atoms): 30 s on 32 vCPUs (AMD EPYC)."]}